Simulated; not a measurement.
{"formula": "Mg3Ag7Ga2", "space_group": "I4/mmm", "property": "optical response and colour of a metal", "method": {"name": "r²SCAN", "program": "dft", "known_error": "In our tests on 21 metals, its reflectance near 633 nm missed the measured one by 4 percentage points in the median, but by 19 to 28 in copper, TiN and AuAl₂, and in an earlier test by 38 in VN."}, "notes": ["The spectrum is that of independent particles, without local fields or spin–orbit coupling. The free electrons' damping isn't calculated, but taken as 0.1 eV. The transitions between bands are smeared by 0.1 eV, and their lifetimes, which would smooth peaks and dips, are left out.", "A reflectance is a flat surface's at normal incidence, and the colour is that of its mirror reflection in daylight. They and ε are means over polarisations. The film is free-standing and has that mean ε, and the sunlight is AM1.5G. The sphere is far smaller than the wavelength, and a value for a range is a mean over photon energy. The dip is the lowest clear local minimum from 390 to 750 nm, and its place is only rough.", "r²SCAN puts the filled d bands of Ag too high, so any transitions from them begin too low, in a true metal by some tenths of an eV.", "The lowest plasmon is taken as the first energy at which ε₁ rises through zero with an ε₂ under 2, or under 5 if that zero is sharp. The strongest peak of energy loss can lie far higher. Over 8 eV ε₁ often grazes zero, so the plasmon can be many eV wide, and another zero could have counted. Its energy hasn't been tested against measurement."], "caution": "The crystal's structure or ground state is in some doubt; see the notes after the results.", "structure": {"cell": {"a": 4.347, "c": 21.812}, "sites": [["Mg", "2a", 0, 0, 0], ["Mg", "4e", 0, 0, 0.3328], ["Ag", "2b", 0, 0, 0.5], ["Ag", "4d", 0, 0.5, 0.25], ["Ag", "8g", 0, 0.5, 0.0862], ["Ga", "4e", 0, 0, 0.1684]], "relaxed_in": "r²SCAN", "starting_structure": "a guess, made by putting other elements into another crystal's structure, and relaxing or resizing it with learned potentials"}, "values": {"unscreened_plasma_energy_of_free_electrons_eV": 7.3, "least_unscreened_plasma_energy_over_polarisations_eV": 7.16, "polarisation_of_plasmon_and_onset": "none, as they are those of the mean ε", "lowest_plasmon_eV": 9.56, "interband_onset_eV": null, "reflectance_percent": {"450 nm": 64, "550 nm": 62, "633 nm": 64, "650 nm": 66}, "permittivity_at_633_nm": {"ε1": -9.1, "ε2": 13}, "dip_in_reflectance": {"wavelength_nm": 530, "reflectance_percent": 61}, "interband_ε2": {"0.5 eV": 53, "0.75 eV": 54, "1 eV": 22, "1.25 eV": 9.1, "1.5 eV": 9.0, "2 eV": 13, "3 eV": 11, "5 eV": 2.8}, "plasmonic_quality_−ε1/ε2_at_633_nm": 0.69, "colour_CIELAB": {"L*": 83, "a*": 2, "b*": -1, "C*": 2}, "sunlight_absorbed_by_an_opaque_piece_percent": 24, "daylight_through_a_10_nm_film_percent": 27, "width_of_hyperbolic_range_eV": 0.0, "absorption_of_a_small_sphere_in_water_um2_per_um3": {"400 to 700 nm": 17, "700 to 1350 nm": 3.3}, "mean_interband_ε2_from_800_to_2500_nm": 28}, "ground_state": {"method": "r²SCAN", "program": "dft", "energy_above_hull_meV_per_atom": 8, "magnetic_order": "none"}, "notes_on_the_results": {"notes": ["The free electrons' plasma energy is 7.30 eV (7.4 across c and 7.2 along c). With the transitions between bands, the lowest plasmon lies at 9.56 eV, where the mean ε₁ rises through zero and ε₂, with the free electrons' part, is 1.6.", "Up to 8 eV, the mean ε₂ of the transitions between bands has a local peak of 14 at 2.4 eV. It is already over 1 at 0.3 eV, the lowest energy that is looked at, so no onset is given. A clear window, in which it stays under 1 just above the plasmon, is looked for only where the plasmon lies under 5 eV.", "At 633 nm, depending on the polarisation, it reflects 62% across c and 68% along c, a contrast of 6 points.", "Between 0.5 and 5 eV, a small sphere of it in water absorbs with its most prominent peak at 4.88 eV, where its cross-section for each volume is 180 μm² per μm³ and ε is −3.3 + 2.5i for the polarisation that absorbs most. The sphere's plasmon needs ε₁ near −3.5 and a small ε₂.", "The remaining notes are on the crystal's structure and ground state.", "Learned potentials relaxed some other structures of this formula and put them higher, and DFT didn't calculate them, so one may still be lower."]}, "run_times": {"this_property": ["r²SCAN single point with independent-particle optics (12 atoms, 288 k-points, 159 bands, k·p interpolation between the k-points): 2.6 min on 4 vCPUs (Intel Xeon)."]}}